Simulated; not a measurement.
{"formula": "RuC4O4", "space_group": "Ibam", "property": "effective masses", "method": {"name": "r²SCAN+rVV10 without spin–orbit coupling or phonons, as the bare bands' conductivity masses, averaged over each edge's carriers at 300 K", "program": "The DFT code and BoltzTraP2 26.3.1", "known_error": "We have no test on the edges of a gap that may lie between d levels, whose masses depend strongly on the functional."}, "notes": ["A carrier's mass is the harmonic mean over directions.", "The distance to the next band is the least at one k-point, among the states within 0.1 eV of the edge.", "Coordinates of k are in the reciprocal axes of the conventional cell.", "The remaining notes are on the crystal's structure and ground state.", "The gap in r²SCAN+rVV10 is typically 20 to 30% too narrow, by our tests."], "structure": {"cell": {"a": 6.768, "b": 13.975, "c": 5.726}, "sites": [["Ru", "4c", 0, 0, 0], ["C", "8j", 0.1211, 0.1257, 0], ["C", "8j", 0.2578, 0.9403, 0], ["O", "8j", 0.0904, 0.4045, 0], ["O", "8j", 0.1923, 0.1998, 0]], "relaxed_in": "r²SCAN+rVV10", "starting_structure": "a calculated one from the Materials Project"}, "values": {"electron_mass_mₑ": 2.3, "electron_masses_by_direction_mₑ": {"along a": 1.6, "along c": 1.8, "along b": 9.6}, "electron_density_of_states_mass_mₑ": 7.9, "effective_density_of_conduction_states_at_300_K_per_cm3": 5.6e+20, "conduction_bottom_at": "zone-boundary point k = (0, 1, 0)", "distance_to_the_next_conduction_band_eV": 0.0, "hole_mass_mₑ": 2.5, "hole_masses_by_direction_mₑ": {"along c": 1.1, "along a": 7.5, "along b": 8.2}, "hole_density_of_states_mass_mₑ": 4.9, "effective_density_of_valence_states_at_300_K_per_cm3": 2.8e+20, "valence_top_at": "near k = (0.37, 0, 0)", "distance_to_the_next_valence_band_eV": 0.67}, "ground_state": {"method": "r²SCAN+rVV10", "program": "dft", "energy_above_hull_meV_per_atom": 230, "magnetic_order": "none"}, "run_times": {"this_property": ["r²SCAN+rVV10 single point with band energies, 6 runs (18 atoms, 32 k-points): from 6 s (bands at 40 k-points) to 27 s (bands at 261 k-points) on 16 vCPUs, summing to 84 s.", "r²SCAN+rVV10 single point with band energies (18 atoms, 32 k-points, bands at 1 k-point): 7 s on 4 vCPUs (AMD EPYC).", "BoltzTraP2, band interpolation and Boltzmann transport (18 atoms, 7 bands, 723 irreducible k-points): 18 s on 4 vCPUs (Intel Xeon).", "Together these used 24 vCPU-minutes."]}}